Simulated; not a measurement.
{"formula": "Mg2Pd2Zn15", "space_group": "R-3m", "property": "relaxed structure and formation energy", "method": {"name": "r²SCAN", "program": "dft", "known_error": "On alloys and other crystals with few anions or none in our tests, it missed measured formation enthalpies by 0.05 eV per atom and volumes by 1.5% on average. Its competing phases and elements may have used any of our builds. Put on one zero, their energies agreed within 0.13 meV per atom in nine of ten, but about one magnetic run in fifty ended in another state."}, "notes": ["A learned potential took the relaxation's first steps, and DFT finished it. No distortion of lower symmetry was looked for, except any that an order of spins or orbitals brings, so the crystal may be unstable against one.", "The hull is built from a list of measured and predicted phases of these elements, in the same method. Most of those were relaxed by a learned potential and then loosely by DFT, which in a few left the potential's cell as it was.", "In our tests the cohesive energies of 22 transition metals missed by 0.4 eV per atom on average, and a compound carries its elements' errors in proportion.", "The states at the Fermi level are averaged over about 0.1 eV.", "A label such as Zn1 counts that element's sites, in the structure's order.", "The formation energy is relative to hcp Mg, fcc Pd (ferromagnetic in r²SCAN, unlike the real metal; the moments lower that metal by about 10 meV per Pd atom) and hcp Zn.", "Our list of phases has no other structure of this formula, so none was compared."], "structure": {"cell": {"a": 8.806, "c": 12.819}, "sites": [["Mg", "6c", 0, 0, 0.3303], ["Pd", "6c", 0, 0, 0.1102], ["Zn", "9d", 0.5, 0, 0.5], ["Zn", "18f", 0.2943, 0, 0], ["Zn", "18h", 0.1633, 0.8367, 0.4837]], "relaxed_in": "r²SCAN", "before_relaxation": {"source": "a calculated one from the Alexandria database", "space_group": "R-3m", "cell": {"a": 8.899, "c": 13.147}, "sites": [["Mg", "6c", 0, 0, 0.3241], ["Pd", "6c", 0, 0, 0.1096], ["Zn", "9d", 0.5, 0, 0.5], ["Zn", "18f", 0.2926, 0, 0], ["Zn", "18h", 0.1636, 0.8364, 0.4807]]}}, "values": {"formation_energy_eV_per_atom": -0.161, "energy_above_hull_meV_per_atom": 69, "cohesive_energy_eV_per_atom": 1.93, "band_gap_eV": 0.0, "states_at_fermi_level_per_eV_per_atom": 0.22, "unenhanced_sommerfeld_coefficient_mJ_per_K2_per_mol_of_atoms": 0.51, "density_g_per_cm3": 7.19, "volume_Å3_per_atom": 15.1, "magnetic_order": "none", "dimensions_of_bonding": 3, "is_polar": false, "nearest_neighbours_Å": {"Zn–Zn": 2.52, "Pd–Zn": 2.64, "Mg–Pd": 2.82}, "neighbours": {"Mg": "1 Pd at 2.82 Å and 18 Zn at 3.12 to 3.45 Å", "Pd": "12 Zn (3 at 2.64, 3 at 2.76 and 6 at 2.95 Å), 1 Mg at 2.82 Å and 1 Pd at 2.82 Å", "Zn1": "8 Zn (4 at 2.52 and 4 at 2.58 Å), 2 Pd at 2.64 Å and 2 Mg at 3.30 Å [icosahedron]", "Zn2": "8 Zn at 2.52 to 2.70 Å, 2 Pd at 2.95 Å and 2 Mg at 3.12 Å [distorted icosahedron]", "Zn3": "8 Zn at 2.52 to 2.70 Å, 1 Pd at 2.76 Å and 3 Mg (1 at 3.17, 1 at 3.21 and 1 at 3.45 Å)"}, "lowest_mixture_of_other_formulas": [{"formula": "Pd2Zn11", "space_group": "I-43m", "share_of_atoms": 0.684, "formation_energy_eV_per_atom": -0.261, "structure_is_by_analogy": true}, {"formula": "MgZn2", "space_group": "P6_3/mmc", "share_of_atoms": 0.316, "formation_energy_eV_per_atom": -0.165, "structure_is_from": "the Materials Project"}], "energy_above_that_mixture_meV_per_atom": 69}, "notes_on_the_results": {"notes": ["No lower state came from starting with parallel spins.", "Its electrons could fill whole bands, but these overlap the next by at least 1.43 eV."]}, "run_times": {"relaxation_and_ground_state": ["The learned potential PET-MAD, first guess at the structure, which DFT may not use (19 atoms): 10 s on 4 vCPUs (Intel Xeon).", "r²SCAN single point, 2 runs (19 atoms): 13 s (32 k-points, spin-polarised) and 35 s (112 k-points, light settings) on 4 vCPUs (Intel Xeon).", "r²SCAN single point, 3 runs (19 atoms): from 11 s (112 k-points, spin-polarised, light settings) to 24 s (400 k-points) on 16 vCPUs (Intel Xeon), summing to 47 s.", "r²SCAN relaxation, 2 runs (19 atoms): 26 s (175 k-points, 6 steps) and 28 s (400 k-points, 4 steps) on 16 vCPUs (Intel Xeon).", "r²SCAN single point with band energies (19 atoms, 175 k-points, bands at 98 k-points): 24 s on 16 vCPUs (Intel Xeon).", "Together these used 37 vCPU-minutes."]}}